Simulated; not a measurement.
{"formula": "UFe3B2", "space_group": "P6/mmm", "property": "magnetic ground state among collinear orders", "method": {"name": "r²SCAN", "program": "dft", "known_error": "On compounds of Ce, Yb and the actinides in our tests, it told rightly whether a magnet has a net moment or is an antiferromagnet in 29 of 41, and gave moments to 30 of 43 that have no magnetic order."}, "notes": ["The moments are spins alone, and a site's is that within a sphere whose radius is about 0.4 of its atom's shortest bond.", "The values with spin–orbit coupling rest on a further run, with no atom moved and the spins started along c. All the others leave it out.", "Moments that are too large can reverse the polarisation's sign, as they do in iron.", "r²SCAN puts the magnetic metals Cr, Fe and Co too low in energy beside many of their compounds, so one that has been made can seem unstable, most of all where that element is among its competing phases.", "A partly filled 5f shell has several states in r²SCAN, and a calculation can end in one that is up to 0.1 eV per atom above the lowest, with another gap and another ranking of the magnetic orders. In our tests, r²SCAN's volumes for metals with moments on uranium ran from 4% too small to 7% too large.", "The moments on uranium are the spins alone, without the orbital moment, which opposes the spin and is usually as large or larger. The real moments on uranium, and their order, may be quite different, and in many such metals they vanish.", "In our tests r²SCAN made most magnetic metals' net moments too large, a few by over half. A weak moment can be several times too large, and even a large one may not be real.", "DFT can miss strong correlation in the 5f bands of uranium, so the real states at the Fermi level may be quite different."], "caution": "Some of these results are doubtful; see the notes after them.", "values": {"magnetic_order": "ferrimagnetic", "kind_of_order_is_decided_in_this_method": true, "net_moment_μB_per_formula_unit": 1.23, "magnetisation_T": 0.22, "site_moments_μB": {"U": -1.97, "Fe": 1.3, "B": -0.09}, "spin_polarisation_at_fermi_level_percent": -59, "with_spin_orbit": {"sizes_of_spin_moments_μB": {"U": 1.8, "Fe": 1.28}, "net_spin_moment_μB_per_formula_unit": 1.37}, "without_it_on_the_same_k_points": {"sizes_of_spin_moments_μB": {"U": 1.96, "Fe": 1.3}, "net_spin_moment_μB_per_formula_unit": 1.25}, "list_of_orders": [{"order": "the ground state's order (spins opposed in none of the Fe–Fe pairs at 2.51 Å, all of the Fe–U pairs at 2.92 Å and none of the U–U pairs at 3.00 Å)", "energy_meV_per_magnetic_atom": 0}, {"order": "spins opposed in 2/3 of the Fe–Fe pairs at 2.51 Å, 2/3 of the Fe–U pairs at 2.92 Å and none of the U–U pairs at 3.00 Å (1.4 μB on U)", "energy_meV_per_magnetic_atom": 50}, {"order": "spins opposed in all of the U–U pairs at 3.00 Å (1.0 μB on U and no moment on Fe)", "energy_meV_per_magnetic_atom": 87}]}, "structure": {"cell": {"a": 5.016, "c": 2.997}, "sites": [["U", "1a", 0, 0, 0], ["Fe", "3g", 0.5, 0, 0.5], ["B", "2c", "1/3", "2/3", 0]], "relaxed_in": "r²SCAN", "starting_structure": "a measured one from the Crystallography Open Database"}, "ground_state": {"method": "r²SCAN", "program": "dft", "energy_above_hull_meV_per_atom": 60}, "notes_on_the_results": {"notes": ["By their coarse meshes of k-points, the list's energies can be several meV off.", "The polarisation is averaged over about 0.1 eV, and is negative since it favours the minority spin.", "Spins are parallel out to 2.51 Å, and opposed in all of the Fe–U pairs at 2.92 Å and in none of the Fe–Fe pairs at 3.00 Å.", "This is the lowest state found from 23 collinear starts. The list's distances and energies, per U or Fe atom, are from rougher runs with fewer k-points, on one structure close to the final one. With the two compared states relaxed and with the full k-points, this state lies 26 meV per U or Fe atom below the state whose large U spins are parallel.", "In the relaxed state with parallel spins, an ion's moment is under half of its size here, so that difference isn't a coupling of the spins."]}}